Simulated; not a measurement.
{"formula": "NaTl2MnBr5", "space_group": "Cmc2_1", "property": "relaxed structure and formation energy", "method": {"name": "r²SCAN+U+rVV10 (U = 1.7 eV on Mn)", "program": "our DFT code", "known_error": "On oxides and halides with a U in our tests, it missed measured formation enthalpies by 0.03 eV per atom and volumes by 2% on average. Its competing phases and elements may have used any of our builds. Put on one zero, their energies agreed within 0.13 meV per atom in nine of ten, but about one magnetic run in fifty ended in another state."}, "notes": ["A learned potential took the relaxation's first steps, and DFT finished it. No distortion of lower symmetry was looked for, except any that an order of spins or orbitals brings, so the crystal may be unstable against one.", "The values with spin–orbit coupling rest on a further run, with no atom moved and the spins started along c. All the others leave it out. In our tests on six compounds, our DFT code and VASP differed by 0.01 eV per atom on average in the coupling's effect on the formation energy.", "The hull is built from a list of measured and predicted phases of these elements, in the same method. Most of those were relaxed by a learned potential and then loosely by DFT, which in a few left the potential's cell as it was.", "The energies of the metals with a U, and of O₂, F₂ and Cl₂, each have a shift that is fitted to measured formation enthalpies.", "A label such as Tl1 counts that element's sites, in the structure's order.", "The formation energy is relative to bcc Na, hcp Tl, Mn's fitted energy and solid Br₂.", "Our list of phases has no other structure of this formula, so none was compared.", "In our tests on five chlorides and bromides, the gap in r²SCAN with a U was up to 1.5 eV too narrow.", "With spin–orbit coupling a gap in r²SCAN+U+rVV10 is usually too narrow, so it needn't be nearer the real one than the gap without.", "r²SCAN+U+rVV10 can choose the wrong magnetic order, or give one to a crystal that really has none."], "caution": "Some of these results are doubtful; see the notes after them.", "structure": {"cell": {"a": 4.097, "b": 18.215, "c": 14.711}, "sites": [["Na", "4a", 0, 0.0302, 0], ["Tl", "4a", 0, 0.3572, 0.1581], ["Tl", "4a", 0, 0.4082, 0.7888], ["Mn", "4a", 0, 0.2843, 0.4338], ["Br", "4a", 0, 0.0086, 0.6784], ["Br", "4a", 0, 0.1383, 0.4645], ["Br", "4a", 0, 0.1909, 0.054], ["Br", "4a", 0, 0.2313, 0.8084], ["Br", "4a", 0, 0.4274, 0.3865]], "relaxed_in": "r²SCAN+U+rVV10 (U = 1.7 eV on Mn)", "before_relaxation": {"source": "a calculated one from the Alexandria database", "space_group": "Cmc2_1", "cell": {"a": 4.195, "b": 18.375, "c": 15.453}, "sites": [["Na", "4a", 0, 0.0439, 0], ["Tl", "4a", 0, 0.3594, 0.1603], ["Tl", "4a", 0, 0.4162, 0.7968], ["Mn", "4a", 0, 0.2746, 0.4241], ["Br", "4a", 0, 0.0055, 0.6705], ["Br", "4a", 0, 0.1327, 0.457], ["Br", "4a", 0, 0.2034, 0.0364], ["Br", "4a", 0, 0.2387, 0.803], ["Br", "4a", 0, 0.418, 0.3862]]}}, "values": {"formation_energy_eV_per_atom": -1.199, "energy_above_hull_meV_per_atom": 57, "band_gap_eV": 2.87, "gap_is_direct": false, "least_direct_gap_eV": 3.23, "density_g_per_cm3": 5.36, "volume_Å3_per_atom": 30.5, "magnetic_order": "antiferromagnetic", "kind_of_order_is_decided_in_this_method": false, "net_moment_μB_per_formula_unit": 0.0, "formation_energy_with_spin_orbit_eV_per_atom": -1.159, "band_gap_with_spin_orbit_eV": 2.55, "dimensions_of_bonding": 3, "is_polar": true, "nearest_neighbours_Å": {"Mn–Br": 2.7, "Na–Br": 2.72, "Tl–Br": 3.19}, "neighbours": {"Na": "5 Br at 2.72 to 3.11 Å [distorted NaBr₅ trigonal bipyramid]", "Tl1": "8 Br at 3.20 to 3.59 Å", "Tl2": "6 Br at 3.19 to 3.41 Å", "Mn": "6 Br (2 at 2.70, 2 at 2.74 and 2 at 2.77 Å) [MnBr₆ octahedron, angles 84 to 97°]", "Br1": "1 Na at 2.72 Å and 4 Tl (2 at 3.19 and 2 at 3.20 Å)", "Br2": "1 Mn at 2.70 Å, 1 Na at 3.11 Å and 4 Tl (2 at 3.41 and 2 at 3.51 Å)", "Br3": "2 Mn at 2.74 Å (97° apart), 1 Na at 3.03 Å and 1 Tl at 3.39 Å", "Br4": "2 Mn at 2.77 Å (95° apart) and 3 Tl (1 at 3.23 and 2 at 3.42 Å)", "Br5": "1 Mn at 2.70 Å, 2 Na at 2.75 Å and 2 Tl at 3.32 and 3.59 Å"}, "lowest_mixture_of_other_formulas": [{"formula": "TlMnBr3", "space_group": "Pnma", "share_of_atoms": 0.556, "formation_energy_eV_per_atom": -1.159, "structure_is_by_analogy": true}, {"formula": "NaBr", "space_group": "Fm-3m", "share_of_atoms": 0.222, "formation_energy_eV_per_atom": -1.8, "structure_is_from": "the Materials Project"}, {"formula": "TlBr", "space_group": "Pm-3m", "share_of_atoms": 0.222, "formation_energy_eV_per_atom": -0.954, "structure_is_from": "the Materials Project"}], "energy_above_that_mixture_meV_per_atom": 57}, "notes_on_the_results": {"notes": ["Through its 5 Br, Na shares edges with 4 Tl and 2 Mn, and corners with 2 Na (Na–Br–Na 96°), 5 Tl and 1 Mn. Through its 8 Br, Tl1 shares faces with 3 Tl and 1 Mn, edges with 2 Na, 1 Tl and 2 Mn, and corners with 3 Na, 6 Tl and 2 Mn. Through its 6 Br, Tl2 shares a face with 1 Tl, edges with 2 Na, 3 Tl and 2 Mn, and corners with 2 Na, 6 Tl (Tl–Br–Tl 114 to 167°) and 1 Mn. Through its 6 Br, Mn shares a face with 1 Tl, edges with 2 Na, 4 Tl and 2 Mn, and corners with 1 Na and 3 Tl.", "The magnetic order is undecided, since the lowest states are too close to rank with confidence.", "The gap depends on the order: in r²SCAN+U+rVV10 and on the same k-points, another state, with a net moment of 5.0 μB per formula unit, has a gap that is 0.07 eV narrower.", "Occupations of the d shells' natural orbitals, out of 1 for each spin, with U = 1.7 eV on Mn: Mn, majority 1.00 × 5 and minority 0.10, 0.09, 0.02 × 3.", "The band gap is indirect, from Γ to a point near k = (0.49, 0.03, 0). The least direct gap lies at the zone-boundary point k = (0.5, 0.5, 0). Here k is in the reciprocal axes of the conventional cell."]}, "run_times": {"relaxation_and_ground_state": ["The learned potential PET-OMat, first guess at the structure, which DFT may not use (18 atoms): 9 s on 4 vCPUs (AMD EPYC).", "Our DFT code, r²SCAN+U+rVV10 single point, 3 runs (18 atoms, spin-polarised): from 13 s (20 k-points, light settings) to 24 s (20 k-points) on 4 vCPUs (AMD EPYC), summing to 50 s.", "Our DFT code, r²SCAN+U+rVV10 single point, 7 runs (spin-polarised, light settings): from 7 s (18 atoms, 48 k-points) to 19 s (36 atoms, 10 k-points) on 16 vCPUs, summing to 76 s.", "Our DFT code, r²SCAN+U+rVV10 relaxation, 3 runs (18 atoms, spin-polarised): from 15 s to 30 s (both of those: 80 k-points, 2 steps) on 16 vCPUs, summing to 66 s.", "Our DFT code, r²SCAN+U+rVV10 single point with band energies, 4 runs (18 atoms, spin-polarised): from 8 s (12 k-points, bands at 14 k-points) to 37 s (80 k-points, bands at 21 k-points) on 16 vCPUs, summing to 94 s.", "Our DFT code, r²SCAN+U+rVV10+SOC single point with band energies, 2 runs (18 atoms, 12 k-points): 18 s (bands at 14 k-points) and 34 s (with a search for the band edges over many further k-points) on 16 vCPUs (AMD EPYC).", "Together these used 81 vCPU-minutes."]}}